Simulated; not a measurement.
{"formula": "NbPd2Pt", "space_group": "Pmmn", "property": "plasma frequency and Fermi velocity", "method": {"name": "r²SCAN", "program": "The DFT code and BoltzTraP2 26.3.1", "known_error": "In our tests on 28 metals, its plasma frequencies missed the measured ones by 13% in the median and were mostly too high, most of all in the magnets Fe and FeSn, at 1.7 and 2.6 times the measured."}, "notes": ["BoltzTraP2 interpolated the bands from 686 irreducible k-points. The sums over the Fermi surface are at 300 K, without spin–orbit coupling. The plasma frequency is Drude's, unscreened. All electrons are taken to have one mean free path λ, which isn't calculated. Correlations that make electrons heavier are left out."], "structure": {"origin_choice": 2, "cell": {"a": 4.578, "b": 5.494, "c": 4.91}, "sites": [["Nb", "2a", 0.25, 0.25, 0.1483], ["Pd", "4e", 0.25, 0.5001, 0.6558], ["Pt", "2b", 0.25, 0.75, 0.1523]], "relaxed_in": "r²SCAN", "starting_structure": "a calculated one from the Open Quantum Materials Database"}, "values": {"plasma_frequency_eV": 3.59, "rms_fermi_velocity_1e5_m_per_s": 3.74, "resistivity_times_mean_free_path_1e-16_ohm_m2": 16.1, "lowest_plasma_frequency_eV": 3.08, "highest_plasma_frequency_eV": 4.18, "resistivity_times_mean_free_path_along_best_axis_1e-16_ohm_m2": 11.7, "resistivity_times_mean_free_path_along_worst_axis_1e-16_ohm_m2": 22.7}, "ground_state": {"method": "r²SCAN", "program": "dft", "energy_above_hull_meV_per_atom": 6, "magnetic_order": "none"}, "notes_on_the_results": {"notes": ["The plasma frequency is 4.18 eV along b, 3.42 along a and 3.08 along c, with a root mean square of 3.59. On their own k-mesh, these sums have 0.54 states per eV and atom at the Fermi level.", "The resistivity times λ is 11.7 × 10⁻¹⁶ Ω m² along b, 17.8 along a and 22.7 along c, with a harmonic mean of 16.1."]}, "run_times": {"this_property": ["r²SCAN single point with band energies (8 atoms, 360 k-points, bands at 112 k-points): 27 s on 4 vCPUs (AMD EPYC).", "r²SCAN single point with band energies, 4 runs (8 atoms, 360 k-points): from 10 s (bands at 275 k-points) to 17 s (bands at 320 k-points) on 16 vCPUs (AMD EPYC), summing to 53 s.", "BoltzTraP2, band interpolation and Boltzmann transport, 3 runs (8 atoms): from 4 s (5 bands, 112 irreducible k-points) to 9 s (6 bands, 686 irreducible k-points) on 4 vCPUs, summing to 20 s.", "Together these used 17 vCPU-minutes."]}}